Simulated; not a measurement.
{"formula": "Cu2O", "space_group": "P2_1/m", "property": "surface energy and work function", "of": {"face": "(1 2 0)", "terminations": ["2 Cu, with O at 0.72 Å beneath it as cut", "O, with 2 Cu at 0.29 Å beneath it as cut"]}, "method": {"name": "r²SCAN on a slab", "program": "dft", "known_error": "In our r²SCAN tests, work functions were 0.2 eV too low on average and up to 0.7 (37 faces of 16 crystals), and five elements' mean surface energies within 21% of measurement; compounds' are untested."}, "notes": ["The surface stress is rough: in our test on one face of a metal, it went from 0.8 to 1.9 N/m with the mesh and the thickness.", "The cut breaks 16.1 Cu–Cu (2.57 to 2.60 Å) and 10.7 Cu–O (1.86 to 1.88 Å) bonds per nm², for the two new faces together.", "The slab's two sides differ, so its energy and stress are their means, and any pair of numbers is in the order of the terminations.", "The slab is bare and stoichiometric. A learned potential (PET-OMat) chose its cut and starting positions, from which r²SCAN relaxed it, with its middle held. A reconstruction may have been missed, and no other thickness was tried.", "The remaining notes are on the crystal's structure and ground state.", "r²SCAN binds monovalent Cu in oxides too weakly against divalent Cu and the metal, by about 0.1 eV for each Cu atom in our test against measurement. So it makes Cu₂O unstable against CuO and Cu, though the real one is stable.", "r²SCAN puts Cu's and Ag's filled d levels too high, so such a compound's gap is typically 0.8 to 1.5 eV too narrow, and can close."], "caution": "Some of these results are doubtful; see the notes after them.", "structure": {"cell": {"a": 3.211, "b": 5.191, "c": 4.547, "beta": 99.09}, "sites": [["Cu", "2a", 0, 0, 0], ["Cu", "2d", 0.5, 0, 0.5], ["O", "2e", 0.1433, 0.25, 0.2929]], "relaxed_in": "r²SCAN", "starting_structure": "a calculated one from the Open Quantum Materials Database", "slab": {"atoms": 36, "thickness_A": 12.0, "surface_cell": {"a": 4.55, "b": 8.26, "gamma": 82.9}}}, "values": {"mean_surface_energy_J_per_m2": 0.71, "work_function_eV": [4.84, 5.73], "mean_tensile_surface_stress_averaged_over_directions_N_per_m": 0.6, "outer_atoms_move_out_from_slab_middle_A": [{"Cu": {"least": -1.85, "greatest": -0.54}}, {"O": 0.1}]}, "measured": ["Measured on Cu2O (cuprite, Pn-3m): work function 5.2 eV.", "Measured on Cu2O (Pn-3m): work function 5 eV.", "Measured on Cu2O (Pn-3m): work function 4.9 eV (photoemission spectroscopy).", "Measured on Cu2O (cuprite, Pn-3m): work function 4.84 eV (300 K, approximate value).", "Measured on Cu2O (Pn-3m): work function 5.15 eV (photoemission).", "Measured on Cu2O (Pn-3m): work function 5.3 eV."], "ground_state": {"method": "r²SCAN", "program": "dft", "energy_above_hull_meV_per_atom": 162, "magnetic_order": "none"}, "notes_on_the_results": {"notes": ["Relaxing forms new Cu–O bonds of 1.81 Å in place of severed ones.", "It moves Cu atoms by up to 2.5 Å, so the values are of a face that has rearranged, and may no longer end as it was cut.", "Another cut of this face gives 0.62 J/m², as the mean of its two sides.", "Another cut of this face gives 0.75 J/m².", "The remaining notes are on the crystal's structure and ground state.", "The crystal's relaxation began in space group P2_1 with 6 atoms in the primitive cell, and ended within 0.03 Å of the higher symmetry of space group P2_1/m.", "Another structure of this formula, a measured one (COD 9007497) in space group Pn-3m, lies 136 meV per atom below the crystal."]}, "run_times": {"this_property": ["The learned potential PET-OMat, first guess at the structure, which DFT may not use (6 atoms): 6 s on 4 vCPUs (AMD EPYC).", "The learned potential PET-OMat, screening and relaxations of candidate slabs, 4 runs (at most 112 atoms): from 2.0 min (1 face) to 9.0 min (14 faces) on 16 vCPUs (AMD EPYC), summing to 17 min.", "r²SCAN relaxation in a fixed cell, 6 runs (cell with vacuum): from 67 s (30 atoms, 56 k-points, 6 steps) to 3.9 min (72 atoms, 20 k-points, 6 steps) on 16 vCPUs (AMD EPYC), summing to 18 min.", "r²SCAN single point, 11 runs: from 20 s (6 atoms, 2,772 k-points) to 3.6 min (72 atoms, 42 k-points, cell with vacuum) on 16 vCPUs (AMD EPYC), summing to 19 min.", "r²SCAN single point with band energies, 5 runs (cell with vacuum): from 72 s (30 atoms, 132 k-points, bands at 28 k-points) to 4.5 min (60 atoms, 56 k-points, bands at 20 k-points) on 16 vCPUs (AMD EPYC), summing to 18 min.", "Together these used 19 vCPU-hours.", "These runs were for 6 cuts of its faces together."]}}